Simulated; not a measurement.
{"formula": "Rb2HgSe2", "space_group": "Ibam", "property": "refractive index and optical absorption", "method": {"name": "r²SCAN+rVV10 by independent particles, moved to HSE06's gap, without excitons, local fields, phonons or spin–orbit coupling", "program": "dft", "known_error": "In our tests on 54 crystals with direct gaps over 1.2 eV, it missed the refractive index measured below the gap by 3% on average, while Abbe numbers were about a quarter too high, and absorption near the edge was often only half the measured."}, "notes": ["If p, d or f levels of Hg form a band edge, spin–orbit coupling mixes them, which can shrink the spread between polarisations.", "The onsets share the error of HSE06's gap. In our tests on 150 semiconductors to which it gave 1 to 4 eV, HSE06 missed the measured gap by 0.3 eV on average, and was up to about 1 eV too narrow in ionic ones.", "The remaining notes are on the crystal's structure and ground state.", "The gap in r²SCAN+rVV10 is typically 20 to 30% too narrow, by our tests."], "caution": "Some of these results are doubtful; see the notes after them.", "values": {"refractive_index_at_long_wavelengths": 2.2, "electronic_permittivity": 4.86, "refractive_index_at_589_nm": 2.46, "refractive_index_at_589_nm_by_polarisation": {"along a": 2.4, "along b": 2.42, "along c": 2.55}, "birefringence_at_long_wavelengths": 0.135, "birefringence_at_589_nm": 0.143, "abbe_number": null, "onset_of_direct_absorption_at_1_per_μm_eV": 2.26, "onset_above_band_gap_eV": 0.03, "onset_of_direct_absorption_at_10_per_μm_eV": 2.95, "direct_absorption_at_589_nm_per_μm": 0, "efficiency_of_an_ideal_solar_cell_0.5_μm_thick_by_direct_absorption_percent": 16.8}, "structure": {"cell": {"a": 7.201, "b": 13.849, "c": 6.979}, "sites": [["Rb", "8j", 0.1776, 0.3569, 0], ["Hg", "4a", 0, 0, 0.25], ["Se", "8j", 0.1995, 0.1083, 0]], "relaxed_in": "r²SCAN+rVV10", "starting_structure": "a calculated one from the Alexandria database"}, "ground_state": {"method": "r²SCAN+rVV10", "program": "dft", "energy_above_hull_meV_per_atom": 8, "magnetic_order": "none"}, "notes_on_the_results": {"notes": ["Every transition is moved up by 0.51 eV, which makes the least direct gap 2.23 eV, as in HSE06. That is also its band gap.", "The transition across r²SCAN+rVV10's least direct gap, at Γ, is allowed: its Kane energy 2|p|²/m is 3.01 eV, as a mean over polarisations (4.5 along a, 4.5 along b and 0.00 along c). That is summed over the 2 transitions within about 0.03 eV of the lowest.", "Some polarisation reaches 1 per μm at 2.24 eV, and at 2.39 eV all of them do, a spread of 0.15 eV. By axis, it is first reached at 2.24 eV along a, 2.24 eV along b and 2.39 eV along c.", "Up to 9 eV, the mean ε₂, smoothed by 0.1 eV, has peaks of 6.0 at 3.7 eV and 5.8 at 5.4 eV.", "The mean index rises by 0.2389 from 656 to 486 nm, for an Abbe number of 6.1, which doesn't count, since the crystal absorbs at or near those wavelengths.", "Sunlight (AM1.5G) offers 10.1 mA/cm² above the band gap of 2.23 eV, of which a film 500 nm thick on a mirror, with no reflection at its front, absorbs 9.5. With only the radiative loss of a perfect absorber with that gap, a film's efficiency would be 16.8%.", "Spin–orbit coupling, which is left out, narrows the least direct gap by 0.12 eV, and may move the onsets by as much.", "The remaining notes are on the crystal's structure and ground state.", "The crystal lies 8 meV per atom above another structure of this formula, one built by analogy with a form of Cs₂HgSe₂, in space group Pbam."]}, "run_times": {"this_property": ["HSE06 single point with band energies (10 atoms, 32 k-points, bands at 3 k-points): 21 s on 16 vCPUs (Intel Xeon).", "r²SCAN+rVV10 single point with independent-particle optics (10 atoms, 48 k-points, 130 bands, k·p interpolation between the k-points): 70 s on 4 vCPUs (Intel Xeon).", "r²SCAN+rVV10 single point with independent-particle optics (10 atoms, 48 k-points, 1 k-point for the optics, 21 empty bands): 41 s on 4 vCPUs (Intel Xeon).", "Together these used 13 vCPU-minutes."]}}